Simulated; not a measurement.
{"formula": "BaSc2(SeO3)4", "space_group": "P-1", "property": "quasiparticle band gap", "method": {"name": "G₀W₀ from r²SCAN, without phonons or spin–orbit coupling, but for the values that name the coupling", "program": "dft", "known_error": "In our tests on 25 oxides such as SnO₂, CaO and LaAlO₃, G₀W₀ from r²SCAN missed 12 measured band gaps by 0.4 eV on average, either way, and lay 0.3 above 13 edges of absorption."}, "notes": ["For the gap with spin–orbit coupling, each band edge is moved as the coupling moves it in r²SCAN.", "Excitons absorb light below this gap: by some tens of meV in a covalent semiconductor, by up to several tenths of an eV in an oxide, and by 1 to 4 eV where molecular ions or separate groups, such as NO₂⁻ or VO₄³⁻, hold them.", "The DFT code gives the quasiparticle levels, and our own scripts extrapolate them in plane waves and k-points and interpolate them onto a denser mesh of k-points.", "Coordinates of k are in the reciprocal axes of the conventional cell."], "caution": "Some of these results are doubtful; see the notes after them.", "values": {"band_gap_eV": 6.87, "gap_type": "direct, or nearly so", "valence_top_at": "zone-boundary point k = (0.5, 0.5, 0)", "conduction_bottom_at": "zone-boundary point k = (0.5, 0.5, 0)", "least_direct_gap_eV": 6.87, "numerical_error_eV": 0.09, "quasiparticle_weight_at_valence_top": 0.78, "quasiparticle_weight_at_conduction_bottom": 0.81, "gap_between_the_same_states_in_r²SCAN_eV": 4.57, "gap_between_the_same_states_with_bare_exchange_eV": 14.1, "band_gap_with_spin_orbit_eV": 6.86, "least_direct_gap_with_spin_orbit_eV": 6.86}, "structure": {"cell": {"a": 5.374, "b": 7.079, "c": 7.975, "alpha": 85.67, "beta": 89.52, "gamma": 85}, "sites": [["Ba", "1a", 0, 0, 0], ["Sc", "1b", 0, 0, 0.5], ["Sc", "1e", 0.5, 0.5, 0], ["Se", "2i", 0.0063, 0.5479, 0.735], ["Se", "2i", 0.4766, 0.1992, 0.687], ["O", "2i", 0.0231, 0.7119, 0.5721], ["O", "2i", 0.16, 0.6424, 0.8936], ["O", "2i", 0.2459, 0.9359, 0.2999], ["O", "2i", 0.2744, 0.03, 0.6782], ["O", "2i", 0.2976, 0.4155, 0.2095], ["O", "2i", 0.4368, 0.241, 0.895]], "relaxed_in": "r²SCAN", "starting_structure": "a calculated one from the Open Quantum Materials Database"}, "ground_state": {"method": "r²SCAN", "program": "dft", "energy_above_hull_meV_per_atom": 0, "band_gap_eV": 4.53, "magnetic_order": "none"}, "notes_on_the_results": {"notes": ["Other k-points, in another valley or along a flat band, lie so near an edge in energy that whether the gap is direct is too close to tell. Taken at face value, the conduction band is 0.04 eV higher at a point near k = (0.25, −0.33, 0) than at the zone-boundary point k = (0.5, 0.5, 0).", "In r²SCAN the conduction-band bottom is at Γ, where G₀W₀'s band is too near its own bottom to tell which is lower.", "On 18 k-points, with the screening and the empty bands cut off at 100 eV, G₀W₀'s gap is an unconverged 6.58 eV. Extrapolating the mesh, from 8 and 18 points, changes that by 0.00 eV. Extrapolating the basis, by runs with harder PAW files and cutoffs of up to 260 eV on a coarser mesh, and by a remainder that is fitted to higher cutoffs in small cells, changes it by +0.29 eV. An edge lies between the mesh's points, where the correction is interpolated. The numerical error is about ±0.09 eV, mostly from the basis.", "Spin–orbit coupling changes r²SCAN's gap by under 0.02 eV."]}, "run_times": {"this_property": ["G₀W₀@r²SCAN quasiparticle energies with their ground state, 4 runs (19 atoms): from 16 s (2 k-points, 768 bands, 100 eV screening cutoff) to 65 s (2 k-points, 1,534 bands, 165 eV screening cutoff) on 4 vCPUs (AMD EPYC), summing to 2.4 min.", "G₀W₀@r²SCAN quasiparticle energies with their ground state, 2 runs (19 atoms): 27 s (18 k-points, 768 bands, 100 eV screening cutoff) and 54 s (2 k-points, 2,953 bands, 260 eV screening cutoff) on 16 vCPUs (AMD EPYC).", "r²SCAN single point with band energies (19 atoms, 36 k-points, bands at 9 k-points): 12 s on 4 vCPUs (AMD EPYC).", "r²SCAN+SOC single point with band energies (19 atoms, 36 k-points, with a search for the band edges over many further k-points): 22 s on 16 vCPUs (AMD EPYC).", "Together these used 38 vCPU-minutes."]}}